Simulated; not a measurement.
{"reaction": "VOCl3 + NH3 → VOCl2(NH2) + HCl", "what": "Exchange of Cl in trichlorooxovanadium with NH3, in the gas", "ligands": {"NH2": "amido"}, "about": "Each species is calculated as one uncharged molecule in vacuum, in its lowest form found, whatever its form in a real solid, liquid or vapour. Molecules are chosen to fill series, and some have never been made.", "series": ["Exchange of Cl in MOCl3 with NH3, in the gas", "Exchange of Cl in VOCl3 with a co-reactant, in the gas"], "method": {"program": "The DFT code, in Gaussian basis sets, with all electrons and scalar relativity (X2C).", "structures": "Shapes, conformers and spins were searched with the learned potential OrbMol-v2. The lowest few of each spin were then relaxed in PBE0-D3(BJ), which also gave the harmonic vibrations. That used x2c-TZVPPall on C and H, and the energies' basis on other atoms.", "energies": "Single points on those structures, each with a search for lower electronic states, in x2c-TZVPPall (quadruple zeta from K on) with added diffuse functions, and with no counterpoise correction. Open shells are unrestricted, and so is a singlet where that lowers it. Each species has the spin that is lowest in ωB97M-V, which is the main method. ωB97M(2) is a double hybrid.", "CCSD(T)": "On restricted Hartree–Fock orbitals, in x2c-TZVPPall, plus MP2's change on going to x2c-QZVPPall with added diffuse functions. Hf to Hg instead have cc-pwCVTZ-PP and cc-pwCVQZ-PP, with core potentials. The valence is correlated, with any shells just under it, and the rest is frozen. It isn't extrapolated to a complete basis.", "thermal_terms": "An ideal gas at 1 bar, of rigid rotors with PBE0-D3(BJ)'s unscaled harmonic vibrations. The entropy of modes under about 100 cm⁻¹ is damped by Grimme's formula. Only one conformer counts, so entropies and free energies of floppy molecules are rough. All the methods share these terms, and the spin–orbit shift.", "charges_and_bond_orders": "Intrinsic charges and spin populations come from the DFT code's own form of intrinsic atomic orbitals, and bond orders are Wiberg–Mayer indices in similar orbitals.", "spin_orbit_coupling": "Only degenerate radicals' first-order lowering is counted, from their PBE0 orbitals, or for a free atom from the DFT code's built-in PBE atom."}, "check_against_measurements": "This reaction counts as unchecked, as the check had too few cases like it. On 30 measured exchange enthalpies (nearly all the mean, per ligand, of replacing all of a centre's halides, methyls or hydrides with HF or water), ωB97M-V is off by a mean of 5 kJ/mol (11%), and passes the marks that were set beforehand.", "check_of_the_search": "Of 139 random reactions that were searched again, with 2.5 times the effort and other random starts, 0 of 263 species and 2 of 32 saddles came out over 4 kJ/mol lower. The largest fall in a barrier was 41 kJ/mol (13%). The reaction enthalpies moved by a mean of 0.1 kJ/mol (0.04%). That leaves out 1 whose repeat hadn't ended.", "products_less_reactants": {"enthalpy_at_298_K_kJ_per_mol": {"ωB97M-V": 21.5, "PBE0-D3(BJ)": 27.1, "r²SCAN-D4": 31.5, "ωB97M(2)": 30.4, "CCSD(T)": 18.3}, "agreement": "The 5 values agree on its sign. They span 13 kJ/mol, or 61% of ωB97M-V's.", "its_parts_kJ_per_mol": {"ωB97M-V electronic energy": 30.6, "spin–orbit shift": 0.0, "PBE0-D3(BJ) zero-point energy": -8.7, "heating to 298 K": -0.3}, "PBE0-D3(BJ)_entropy_at_298_K_J_per_mol_K": 2, "ωB97M-V_Gibbs_energy_at_1_bar_kJ_per_mol": {"298 K": 21, "500 K": 20, "700 K": 18}, "D3(BJ)_dispersion's_part_of_PBE0's_value_kJ_per_mol": 0.3}, "barrier": {"path": "One step, in the reactant's spin, in which one molecule of the co-reactant binds to the centre, and passes a hydrogen to the leaving ligand's donor atom. No other mechanism was searched, and one may be faster. Any complex of the two reactants isn't calculated here. Where a Lewis acid meets a base such as NH3 or H2O, the barrier from their complex can be higher by 100 kJ/mol or more.", "search": "It's the lowest found in 16 tries with the learned potential OrbMol-v2, refined in PBE0-D3(BJ). It was followed downhill to both sides in PBE0-D3(BJ) too.", "check_against_measurements": "This kind of step is unchecked, as the check had no such case. A check on 9 measured activation energies (of β-hydride elimination from alkyls of B, Al and Ga, and of the decay of SiH4, Si2H6 and GeH4) missed its marks, as only 5 gave a saddle in PBE0. With ωB97M-V added for such saddles, 9 of the same cases give one, and ωB97M-V is off by a mean of 10 kJ/mol (6.3%), and most on Si2H6, whose saddle lies under its products. Its changes between like molecules are 83% off, and too few are clear for a verdict.", "from_the_separate_reactants_to_the_saddle_without_tunnelling": {"enthalpy_at_298_K_kJ_per_mol": {"ωB97M-V": 77.5, "PBE0-D3(BJ)": 65.2, "r²SCAN-D4": 62.5, "ωB97M(2)": 83.3, "CCSD(T)": 77.8}, "agreement": "The 5 values agree on its sign. They span 21 kJ/mol, or 27% of ωB97M-V's.", "its_parts_kJ_per_mol": {"ωB97M-V electronic energy": 89.2, "spin–orbit shift": 0.0, "PBE0-D3(BJ) zero-point energy": -7.6, "heating to 298 K": -4.1}, "PBE0-D3(BJ)_entropy_at_298_K_J_per_mol_K": -137, "ωB97M-V_Gibbs_energy_at_1_bar_kJ_per_mol": {"298 K": 118, "500 K": 147, "700 K": 175}, "D3(BJ)_dispersion's_part_of_PBE0's_value_kJ_per_mol": -9.4}, "saddle_in_PBE0-D3(BJ)": {"imaginary_wavenumber_cm⁻¹": 861, "breaking": [{"bond": "N–H", "length_Å": 1.306, "order": 0.41}, {"bond": "V–Cl", "length_Å": 3.111, "order": 0.17}], "forming": [{"bond": "Cl–H", "length_Å": 1.515, "order": 0.5}, {"bond": "V–N", "length_Å": 1.93, "order": 0.73}], "moving_hydrogen's_intrinsic_charge_e": 0.25, "centre's_intrinsic_charge_e": 1.3, "atoms_Å": "V 0.000 0.000 0.000; O -0.554 -1.075 -0.944; Cl 1.682 1.000 -2.419; Cl 1.942 -0.472 0.745; Cl -1.261 -0.012 1.728; N -0.454 1.702 -0.790; H 0.518 1.600 -1.657; H -1.333 1.748 -1.292; H -0.356 2.515 -0.193"}}, "rates": {"method": "Transition-state theory for this one path, with no tunnelling or recrossing, for a free precursor molecule in 100 Pa of the co-reactant. It's capped where the step or its reverse would outrun the collisions of hard spheres 5 Å across. Where the two bind by over about 90 kJ/mol, most of the precursor can be held as their complex, and reacts more slowly than this. It's the forward rate alone, in the high-pressure limit, so a small molecule at a reactor's pressure can be far slower, and a surface far faster. The rates aren't checked against measurements, and an error of 10 kJ/mol changes one 8-fold at 300 °C. The methods share their entropies, whose error can be tenfold too, and isn't in the spread.", "200 °C": {"log10_of_the_rate_per_s": {"ωB97M-V": -5.8, "PBE0-D3(BJ)": -4.4, "r²SCAN-D4": -4.2, "ωB97M(2)": -6.4, "CCSD(T)": -5.8}, "spread_across_methods_in_powers_of_ten": 2.3, "in_ωB97M-V": {"set_by": "the saddle", "ΔH_kJ_per_mol": 78, "log10_of_the_prefactor_of_exp(−ΔH/RT)_per_s": 2.8}}, "300 °C": {"log10_of_the_rate_per_s": {"ωB97M-V": -4.3, "PBE0-D3(BJ)": -3.1, "r²SCAN-D4": -2.9, "ωB97M(2)": -4.8, "CCSD(T)": -4.3}, "spread_across_methods_in_powers_of_ten": 1.9, "in_ωB97M-V": {"set_by": "the saddle", "ΔH_kJ_per_mol": 79, "log10_of_the_prefactor_of_exp(−ΔH/RT)_per_s": 3.0}}, "400 °C": {"log10_of_the_rate_per_s": {"ωB97M-V": -3.2, "PBE0-D3(BJ)": -2.2, "r²SCAN-D4": -2.0, "ωB97M(2)": -3.6, "CCSD(T)": -3.2}, "spread_across_methods_in_powers_of_ten": 1.6, "in_ωB97M-V": {"set_by": "the saddle", "ΔH_kJ_per_mol": 81, "log10_of_the_prefactor_of_exp(−ΔH/RT)_per_s": 3.1}}}, "species": [{"species": "VOCl3", "name": "trichlorooxovanadium", "formula": "Cl3OV", "spin": "singlet", "starts_relaxed": {"by the learned potential": 16, "by DFT, until clearly higher": 3}, "in_PBE0-D3(BJ)": {"bonds_to_the_centre": [{"ligand": "O", "count": 1, "distances_Å": {"V–O": 1.538}, "bond_order": 2.14, "relaxed_force_constant_N_per_m": 937, "ligand's_intrinsic_charge_e": -0.35}, {"ligand": "Cl", "count": 3, "distances_Å": {"V–Cl": 2.127}, "bond_order": 0.99, "relaxed_force_constant_N_per_m": 281, "ligand's_intrinsic_charge_e": -0.29}], "angles_degrees": {"Cl–V–Cl": [111], "Cl–V–O": [108]}, "centre's_charge_e": {"intrinsic": 1.22, "Bader": 2.04}, "dipole_moment_D": 0.58, "highest_filled_level_eV": -9.7, "orbital_gap_eV": 5.36, "zero_point_energy_kJ_per_mol": 21.3, "entropy_at_298_K_J_per_mol_K": 342, "strongest_harmonic_infrared_bands_[cm⁻¹,km/mol]": [[424, 10], [523, 271], [1153, 155]], "atoms_Å": "V 0.000 0.000 0.000; O 0.363 -1.494 0.053; Cl 0.093 0.634 -2.029; Cl 1.406 1.069 1.187; Cl -1.968 0.236 0.773"}}, {"species": "NH3", "name": "ammonia", "formula": "H3N", "smiles": "N", "spin": "singlet"}, {"species": "VOCl2(NH2)", "name": "amidodichlorooxovanadium", "formula": "H2Cl2NOV", "spin": "singlet", "starts_relaxed": {"by the learned potential": 24, "by DFT, until clearly higher": 3}, "in_PBE0-D3(BJ)": {"bonds_to_the_centre": [{"ligand": "O", "count": 1, "distances_Å": {"V–O": 1.542}, "bond_order": 2.14, "relaxed_force_constant_N_per_m": 929, "ligand's_intrinsic_charge_e": -0.39}, {"ligand": "Cl", "count": 2, "distances_Å": {"V–Cl": 2.156}, "bond_order": 0.88, "relaxed_force_constant_N_per_m": 255, "ligand's_intrinsic_charge_e": -0.37}, {"ligand": "NH2", "count": 1, "distances_Å": {"V–N": 1.794}, "bond_order": 1.21, "relaxed_force_constant_N_per_m": 427, "ligand's_intrinsic_charge_e": -0.14}], "angles_degrees": {"Cl–V–Cl": [111], "Cl–V–N": [110], "Cl–V–O": [111], "N–V–O": [104]}, "centre's_charge_e": {"intrinsic": 1.28, "Bader": 2.08}, "dipole_moment_D": 3.45, "highest_filled_level_eV": -8.72, "orbital_gap_eV": 5.31, "zero_point_energy_kJ_per_mol": 85.2, "entropy_at_298_K_J_per_mol_K": 350, "strongest_harmonic_infrared_bands_[cm⁻¹,km/mol]": [[434, 90], [544, 219], [787, 101], [1154, 173], [3562, 120]], "atoms_Å": "V 0.000 0.000 0.000; O -0.509 1.160 -0.879; Cl 0.282 0.650 2.037; Cl 1.823 -0.824 -0.803; N -1.310 -1.223 -0.077; H -2.172 -1.128 -0.593; H -1.248 -2.105 0.415"}}, {"species": "HCl", "name": "hydrogen chloride", "formula": "HCl", "smiles": "Cl", "spin": "singlet"}], "run_times": ["search over shapes, conformers and spins, with the learned potential OrbMol-v2, 4 runs (2 to 7 atoms): 9 to 23 s each on 4 vCPUs (AMD EPYC).", "PBE0-D3(BJ) relaxations and vibrations, in the DFT code, 4 runs (2 to 7 atoms): 4 to 348 s each on 4 vCPUs (AMD EPYC).", "single points in four functionals, with PBE0's charges and bond orders, in the DFT code, 5 runs (2 to 9 atoms): 8 to 111 s each on 4 vCPUs (AMD EPYC).", "CCSD(T) in a triple-zeta basis, and MP2 in a quadruple-zeta one, in the DFT code, 2 runs (5 to 7 atoms): 49 to 64 s each on 8 vCPUs (AMD EPYC).", "CCSD(T) in a triple-zeta basis, and MP2 in a quadruple-zeta one, in the DFT code, 2 runs (2 to 4 atoms): 3 s each on 4 vCPUs (AMD EPYC).", "search for the saddle point, with the learned potential OrbMol-v2 (9 atoms): 70 s on 4 vCPUs (AMD EPYC).", "PBE0-D3(BJ) saddle search and vibrations, in the DFT code (9 atoms): 877 s on 4 vCPUs (AMD EPYC).", "CCSD(T) in a triple-zeta basis, and MP2 in a quadruple-zeta one, in the DFT code (9 atoms): 80 s on 16 vCPUs (AMD EPYC)."]}